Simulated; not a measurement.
{"formula": "Ba2Pd3In6", "space_group": "P-62m", "property": "electric field gradients and quadrupole couplings", "method": {"name": "r²SCAN", "program": "our DFT code", "known_error": "In our tests on 74 crystals, 83 quadrupole couplings of various elements lay typically 10% from the measured ones, and within 25% four times in five, though small ones can be far off."}, "notes": ["The gradients are for atoms at rest. Vzz is the tensor's principal value of largest size. A coupling is the size of eQVzz/h, for the isotope's tabulated quadrupole moment Q (Stone, IAEA, INDC(NDS)-0833, 2021). A site's number counts its element's sites in the structure's order.", "Spin–orbit coupling is left out, which can move the gradients at and beside In. In our tests it moved some heavy elements' by next to nothing, and Bi's in Bi₂Se₃ by over half.", "The gradient at Pd is what is left of large parts that cancel. In our repeats of gradients over 0.3 × 10²¹ V/m² that passed our other checks, our DFT code's and VASP's sizes differed by over a quarter at 3 of 36 sites of Pd and 12 of 55 of Pt."], "caution": "Some of these results are doubtful; see the notes after them.", "structure": {"cell": {"a": 8.419, "c": 4.698}, "sites": [["Ba", "2c", "1/3", "2/3", 0], ["Pd", "3g", 0.3665, 0, 0.5], ["In", "3f", 0.202, 0, 0], ["In", "3g", 0.6987, 0, 0.5]], "relaxed_in": "r²SCAN", "starting_structure": "a calculated one from the Alexandria database"}, "values": {"sites": {"Ba": {"Vzz_1e21_V_per_m2": 0.5, "asymmetry": 0.0, "isotope": "137Ba", "quadrupole_coupling_size_MHz": 2.83, "highest_NQR_line_MHz": 1.41}, "Pd": {"Vzz_1e21_V_per_m2": 6.78, "asymmetry": 0.01, "isotope": "105Pd", "quadrupole_coupling_size_MHz": 108, "highest_NQR_line_MHz": 32.5}, "In1": {"Vzz_1e21_V_per_m2": 8.79, "asymmetry": 0.4, "Vzz_axis": "at right angles to c", "isotope": "115In", "quadrupole_coupling_size_MHz": 164, "highest_NQR_line_MHz": 27.0}, "In2": {"Vzz_1e21_V_per_m2": 7.72, "asymmetry": 0.47, "Vzz_axis": "along c", "isotope": "115In", "quadrupole_coupling_size_MHz": 144, "highest_NQR_line_MHz": 23.6}}}, "ground_state": {"method": "r²SCAN", "program": "our DFT code", "energy_above_hull_meV_per_atom": 63, "magnetic_order": "none"}, "notes_on_the_results": {"notes": ["By Löwdin's projections, In1's p orbital along the axis of Vzz holds 0.66 electrons, and the two across it 0.72 each on average; In2's p orbital along the axis of Vzz holds 0.56 electrons, and the two across it 0.64 each on average. These counts move charge from anions to cations, so they compare only between sites with like neighbours, and to about 0.03 electron. In our tests an imbalance of under 0.2 electron followed the gradient poorly.", "At Ba and Pd, a coarser mesh of k-points may change the gradient by up to a quarter, or by 0.04 × 10²¹ V/m² where it is small."]}, "run_times": {"this_property": ["Our DFT code, r²SCAN single point with electric field gradients (11 atoms, 896 k-points): 17 s on 16 vCPUs (AMD EPYC).", "Our DFT code, r²SCAN single point with electric field gradients (11 atoms, 396 k-points): 23 s on 4 vCPUs (AMD EPYC).", "Our DFT code, r²SCAN single point (11 atoms, 396 k-points): 34 s on 4 vCPUs (AMD EPYC).", "Together these used 8.3 vCPU-minutes."]}}